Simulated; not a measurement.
{"formula": "Li2ZrF6", "space_group": "P-31m", "property": "relaxed structure and ground state", "method": {"name": "SCAN", "program": "VASP 6.6.1", "in_general": "The crystal is relaxed with density functional theory in VASP, a plane-wave PAW code, using SCAN, a meta-GGA functional, with spin. DFT starts from a learned potential's guess (PET-MAD or PET-OMat) where that lies near the starting structure, and from the starting structure too where the guess goes far. A few collinear magnetic orders are tried wherever a moment survives, and the relaxation keeps the starting symmetry unless such an order lowers it. All this is at 0 K, for perfectly ordered crystals, without zero-point energy, spin–orbit coupling, a Hubbard U or long-range dispersion forces. VASP gives the energies, forces and stresses, and our own optimiser moves the atoms and the cell, with the stress corrected for the finite cutoff."}, "structure": {"cell": {"a": 4.93, "c": 4.631}, "sites": [["Li", "2c", "1/3", "2/3", 0], ["Zr", "1b", 0, 0, 0.5], ["F", "6k", 0.3315, 0, 0.2423]], "relaxed_in": "SCAN", "starting_structure": "a measured one from the Crystallography Open Database", "before_relaxation": {"space_group": "P-31m", "cell": {"a": 4.973, "c": 4.658}, "sites": [["Li", "2c", "1/3", "2/3", 0], ["Zr", "1b", 0, 0, 0.5], ["F", "6k", 0.3276, 0, 0.245]]}}, "values": {"volume_Å3_per_atom": 10.83, "density_g_per_cm3": 3.73, "formation_energy_eV_per_atom": -3.721, "band_gap_eV": 7.45, "least_direct_gap_eV": 7.53, "magnetic_order": "none"}, "measured": ["Measured at an unlisted temperature: a = 4.973 Å and c = 4.658 Å (Brunton, Acta Crystallographica B 29, 2294, 1973; COD 2106851). The relaxed volume is 2.3% smaller. In the measured cell, the relaxed fractional coordinates put every atom within 0.03 Å of its measured place."], "notes_on_the_results": {"notes": ["Relaxed Li₂ZrF₆: space group P-31m, 9 atoms in the primitive cell, 10.83 Å³ per atom, 3.73 g/cm³", "Neighbours: Li has 6 F at 1.99 Å [LiF₆ octahedron]. Zr has 6 F at 2.02 Å [ZrF₆ octahedron]. F has 2 Li at 1.99 Å and 1 Zr at 2.02 Å. The shortest Li–Li distance is 2.85 Å and Li–Zr 3.67 Å.", "Formation energy: −3.721 eV per atom, from bcc Li (space group Im-3m), ω-Zr (space group P6/mmm; SCAN puts this form 15 meV per atom lower than hcp Zr) and F₂ molecules.", "Magnetism: no moments survive from a start with parallel spins.", "Band gap (SCAN): 7.45 eV, indirect, from Γ to M. The least direct gap is 7.53 eV, at a point near k = (0.44, 0, 0). Here k is in the reciprocal axes of the conventional cell."]}, "run_times": {"this_calculation": ["VASP, SCAN single point, 2 runs (9 atoms): 3.9 min (252 k-points) and 30 min (4×4×4 k-mesh, spin-polarised, light settings) on 4 vCPUs (AMD EPYC).", "The learned potential PET-OMat, finite-difference Hessian to precondition DFT's relaxation (9 atoms): 9 s on 4 vCPUs (AMD EPYC).", "VASP, SCAN relaxation (9 atoms, 4×4×4 k-mesh, 3 steps): 5.2 min on 4 vCPUs (AMD EPYC).", "VASP, SCAN single point with band energies (9 atoms, 5×5×5 k-mesh, bands at 152 k-points): 4.3 min on 4 vCPUs (AMD EPYC).", "Together these used 2.9 vCPU-hours."]}}